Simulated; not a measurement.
{"material": "β-Ga₂O₃/β-Al₁.₅In₀.₅O₃ on β-Al₀.₅In₀.₂₅Ga₁.₂₅O₃(010)", "family": "junctions of β-Ga₂O₃'s alloys", "design": {"substrate": "beta-Al0.5In0.25Ga1.25O3", "face": "010", "first": "beta-Ga2O3", "second": "beta-Al1.5In0.5O3"}, "junction": "β-Ga₂O₃/β-Al₁.₅In₀.₅O₃ on β-Al₀.₅In₀.₂₅Ga₁.₂₅O₃(010)", "structure": "β-gallia", "substrate": "β-Al₀.₅In₀.₂₅Ga₁.₂₅O₃", "face": "(010)", "method": {"program": "dft", "version": "0.2.0 for most permittivities and relaxations of superlattices", "settings": "PAW at 520 eV. Each layer is relaxed in r²SCAN as a strained bulk crystal. Its band edges are those of a dielectric-dependent hybrid, which is PBE0 with its share of exact exchange set once to the inverse of the layer's electronic permittivity in r²SCAN. r²SCAN adds the shifts from a finer k-mesh and from spin–orbit coupling. The potentials at the atoms of an r²SCAN superlattice line up the two layers, whose middles are held while the interfaces relax, and the barriers are the mean of its two interfaces'."}, "check_against_measurements": {"summary": "The barrier for electrons was compared with 10 measured junctions of β-(Al,Ga)₂O₃ on β-Ga₂O₃ (Bhuiyan et al., 2020, 2021 and 2023; Wakabayashi et al., 2018), each a valence offset from photoemission plus measured gaps, with up to 52% Al, which was rounded to eighths. Its mean error was 0.07 eV in a value and 0.12 eV in a change between two junctions, but nine of the ten come from one laboratory and are uncertain by 0.15 to 0.2 eV, and four are on (100), which isn't offered here since its calculated value depends by up to 0.2 eV on where the alloy's cell is cut. The barrier for holes, on which the type of alignment rests, failed its check, and the face's effect, alloys with In or more Al, other substrates and the gaps are unchecked.", "properties": {"barrier for electrons": {"bar": "met", "least_change_taken_as_resolved": "0.2 eV"}}, "failed": {"barrier for holes": "an error in a change of 0.133 eV, against a bar of 0.06 and 0.125 for predicting no change"}}, "warnings": "An alloy is one small ordered cell, the interfaces are undoped, and the atoms don't vibrate. Whether a layer could be grown, or would relax its strain, separate or take another structure, is untested.", "definitions": "The barrier for electrons is the second layer's conduction edge less the first's, and that for holes is the first's valence edge less the second's. Of the four methods, the last is the result, and the only one that the check against measurements speaks of. The substrate only sets the lattice in the plane. Strain is positive under tension, against a lattice that in an alloy is interpolated linearly between calculated ones.", "barriers_from_the_first_layer_into_the_second_eV": {"r²SCAN": {"electrons": 0.788, "holes": -0.119}, "HSE06": {"electrons": 0.663, "holes": -0.083}, "dielectric-dependent hybrid": {"electrons": 0.822, "holes": 0.232}, "that hybrid with spin–orbit coupling": {"electrons": 0.823, "holes": 0.233}}, "calculated_alignment": "straddling (type I)", "layers": [{"material": "β-Ga₂O₃", "is_an_ordered_model_of_an_alloy": false, "strains_along_the_cell_vectors_in_the_plane_percent": [0.09, 0.57], "principal_strains_in_the_plane_percent": [-0.04, 0.88], "strain_along_the_growth_percent": -0.29, "mean_bonds_A": {"Ga–O": 2.001, "Ga–O in tetrahedra": 1.846}, "electronic_permittivity_r2scan": 3.78, "share_of_exact_exchange": 0.265, "orbitals_of_the_edges_r2scan": {"valence": {"O 2p": 0.986, "Ga 4p": 0.006, "Ga 3d": 0.007}, "conduction": {"O 2s": 0.317, "O 2p": 0.009, "Ga 4s": 0.661, "Ga 4p": 0.013}}, "gap_eV": {"r²SCAN": 2.977, "HSE06": 4.124, "dielectric-dependent hybrid": 4.993, "that hybrid with spin–orbit coupling": 4.993}, "structure_before_relaxing_A": {"symbols": ["O", "O", "O", "O", "O", "O", "O", "O", "O", "O", "O", "O", "Ga", "Ga", "Ga", "Ga", "Ga", "Ga", "Ga", "Ga"], "cell": [[5.814, 0.0, 0.0], [-2.852713, 11.989287, 0.0], [0.0, 0.0, 3.031392]], "positions": [[0.168842, 1.978232, 0.0], [2.779763, 2.074147, 0.0], [0.079252, 5.946686, 0.0], [2.882035, 6.042601, 0.0], [0.181524, 9.91514, 0.0], [2.792444, 10.011055, 0.0], [4.308391, 0.047957, 1.515696], [1.607881, 3.920497, 1.515696], [4.218801, 4.016411, 1.515696], [-1.257514, 7.972876, 1.515696], [1.353406, 8.06879, 1.515696], [-1.347104, 11.94133, 1.515696], [3.018482, 4.076358, 0.0], [-0.057195, 7.912929, 0.0], [1.369162, 1.918286, 1.515696], [1.592125, 10.071001, 1.515696], [4.365386, 1.079036, 0.0], [-1.404099, 10.910251, 0.0], [0.022258, 4.915608, 1.515696], [2.939029, 7.073679, 1.515696]]}, "structure_after_relaxing_A": {"symbols": ["O", "O", "O", "O", "O", "O", "O", "O", "O", "O", "O", "O", "Ga", "Ga", "Ga", "Ga", "Ga", "Ga", "Ga", "Ga"], "cell": [[5.814, 0.0, 0.0], [-2.852713, 11.989287, 0.0], [0.0, 0.0, 3.030202]], "positions": [[0.165378, 1.960972, -0.0], [2.786374, 2.08169, -0.0], [0.075015, 5.95432, -0.0], [2.886272, 6.034967, 0.0], [0.174913, 9.907597, -0.0], [2.795909, 10.028315, 0.0], [4.312629, 0.040323, 1.515101], [1.601269, 3.912953, 1.515101], [4.222266, 4.033672, 1.515101], [-1.260979, 7.955615, 1.515101], [1.360018, 8.076334, 1.515101], [-1.351342, 11.948964, 1.515101], [3.008225, 4.09152, -0.0], [-0.046938, 7.897767, -0.0], [1.379418, 1.903123, 1.515101], [1.581868, 10.086164, 1.515101], [4.36685, 1.080114, 0.0], [-1.405563, 10.909173, -0.0], [0.020794, 4.91453, 1.515101], [2.940493, 7.074757, 1.515101]]}}, {"material": "β-Al₁.₅In₀.₅O₃", "is_an_ordered_model_of_an_alloy": true, "strains_along_the_cell_vectors_in_the_plane_percent": [0.73, 0.33], "principal_strains_in_the_plane_percent": [0.07, 0.84], "strain_along_the_growth_percent": 0.3, "mean_bonds_A": {"In–O": 2.143, "Al–O": 1.973, "Al–O in tetrahedra": 1.778}, "electronic_permittivity_r2scan": 3.22, "share_of_exact_exchange": 0.31, "orbitals_of_the_edges_r2scan": {"valence": {"O 2p": 0.969, "Al 3p": 0.02}, "conduction": {"O 2s": 0.281, "O 2p": 0.092, "In 5s": 0.321, "In 5p": 0.02, "Al 3s": 0.277, "Al 3p": 0.008}}, "gap_eV": {"r²SCAN": 3.646, "HSE06": 4.703, "dielectric-dependent hybrid": 6.047, "that hybrid with spin–orbit coupling": 6.049}, "structure_before_relaxing_A": {"symbols": ["O", "O", "O", "O", "O", "O", "O", "O", "O", "O", "O", "O", "In", "In", "Al", "Al", "Al", "Al", "Al", "Al"], "cell": [[5.814, 0.0, 0.0], [-2.852713, 11.989287, 0.0], [0.0, 0.0, 3.026747]], "positions": [[0.168842, 1.978232, 0.0], [2.779763, 2.074147, 0.0], [0.079252, 5.946686, 0.0], [2.882035, 6.042601, 0.0], [0.181524, 9.91514, 0.0], [2.792444, 10.011055, 0.0], [4.308391, 0.047957, 1.513374], [1.607881, 3.920497, 1.513374], [4.218801, 4.016411, 1.513374], [-1.257514, 7.972876, 1.513374], [1.353406, 8.06879, 1.513374], [-1.347104, 11.94133, 1.513374], [3.018482, 4.076358, 0.0], [-0.057195, 7.912929, 0.0], [1.369162, 1.918286, 1.513374], [1.592125, 10.071001, 1.513374], [4.365386, 1.079036, 0.0], [-1.404099, 10.910251, 0.0], [0.022258, 4.915608, 1.513374], [2.939029, 7.073679, 1.513374]]}, "structure_after_relaxing_A": {"symbols": ["O", "O", "O", "O", "O", "O", "O", "O", "O", "O", "O", "O", "In", "In", "Al", "Al", "Al", "Al", "Al", "Al"], "cell": [[5.814, 0.0, 0.0], [-2.852713, 11.989287, 0.0], [0.0, 0.0, 3.044163]], "positions": [[0.158367, 1.757376, -0.0], [2.741766, 1.876585, 0.0], [0.122688, 5.743434, 0.0], [2.838598, 6.245853, -0.0], [0.219521, 10.112702, -0.0], [2.80292, 10.231911, 0.0], [4.318795, 0.102429, 1.522082], [1.422975, 3.721953, 1.522082], [4.331312, 3.99479, 1.522082], [-1.370025, 7.994497, 1.522082], [1.538312, 8.267334, 1.522082], [-1.357508, 11.886858, 1.522082], [2.933753, 4.059586, 0.0], [0.027533, 7.929701, -0.0], [1.315767, 1.74187, 1.522082], [1.64552, 10.247417, 1.522082], [4.347233, 1.012528, 0.0], [-1.385946, 10.976759, 0.0], [0.02805, 4.82409, 1.522082], [2.933237, 7.165197, 1.522082]]}}], "superlattice": {"thicknesses_A": {"β-Al₁.₅In₀.₅O₃": 10.7, "β-Ga₂O₃": 10.6}, "atoms_held": [2, 5, 9, 12, 16, 19, 22, 25, 29, 32, 36, 39, 44, 47, 50, 53, 58, 61, 64, 67, 71, 74, 78, 81, 85, 88, 93, 96, 100, 103, 107, 110, 113, 116, 121, 124, 127, 130, 135, 138], "structure_before_relaxing_A": {"symbols": ["O", "O", "O", "O", "O", "O", "O", "O", "O", "O", "O", "O", "O", "O", "O", "O", "O", "O", "O", "O", "O", "O", "O", "O", "O", "O", "O", "O", "O", "O", "O", "O", "O", "O", "O", "O", "O", "O", "O", "O", "O", "O", "In", "In", "In", "In", "In", "In", "In", "Al", "Al", "Al", "Al", "Al", "Al", "Al", "Al", "Al", "Al", "Al", "Al", "Al", "Al", "Al", "Al", "Al", "Al", "Al", "Al", "Al", "O", "O", "O", "O", "O", "O", "O", "O", "O", "O", "O", "O", "O", "O", "O", "O", "O", "O", "O", "O", "O", "O", "O", "O", "O", "O", "O", "O", "O", "O", "O", "O", "O", "O", "O", "O", "O", "O", "O", "O", "O", "O", "Ga", "Ga", "Ga", "Ga", "Ga", "Ga", "Ga", "Ga", "Ga", "Ga", "Ga", "Ga", "Ga", "Ga", "Ga", "Ga", "Ga", "Ga", "Ga", "Ga", "Ga", "Ga", "Ga", "Ga", "Ga", "Ga", "Ga", "Ga"], "cell": [[5.814, 0.0, 0.0], [-2.852713, 11.989287, 0.0], [0.0, 0.0, 21.260278]], "positions": [[0.158367, 1.757376, -0.0], [0.158367, 1.757376, 3.044163], [0.158367, 1.757376, 6.088326], [0.158367, 1.757376, 9.132489], [2.741766, 1.876585, 3.044163], [2.741766, 1.876585, 6.088326], [2.741766, 1.876585, 9.132489], [0.122688, 5.743434, -0.0], [0.122688, 5.743434, 3.044163], [0.122688, 5.743434, 6.088326], [0.122688, 5.743434, 9.132489], [2.838598, 6.245853, 3.044163], [2.838598, 6.245853, 6.088326], [2.838598, 6.245853, 9.132489], [0.219521, 10.112702, -0.0], [0.219521, 10.112702, 3.044163], [0.219521, 10.112702, 6.088326], [0.219521, 10.112702, 9.132489], [2.80292, 10.231911, 3.044163], [2.80292, 10.231911, 6.088326], [2.80292, 10.231911, 9.132489], [4.318795, 0.102429, 1.522082], [4.318795, 0.102429, 4.566245], [4.318795, 0.102429, 7.610408], [1.422975, 3.721953, 1.522082], [1.422975, 3.721953, 4.566245], [1.422975, 3.721953, 7.610408], [1.422975, 3.721953, 10.654571], [4.331312, 3.99479, 1.522082], [4.331312, 3.99479, 4.566245], [4.331312, 3.99479, 7.610408], [-1.370025, 7.994497, 1.522082], [-1.370025, 7.994497, 4.566245], [-1.370025, 7.994497, 7.610408], [-1.370025, 7.994497, 10.654571], [1.538312, 8.267334, 1.522082], [1.538312, 8.267334, 4.566245], [1.538312, 8.267334, 7.610408], [-1.357508, 11.886858, 1.522082], [-1.357508, 11.886858, 4.566245], [-1.357508, 11.886858, 7.610408], [-1.357508, 11.886858, 10.654571], [2.933753, 4.059586, -0.0], [2.933753, 4.059586, 3.044163], [2.933753, 4.059586, 6.088326], [2.933753, 4.059586, 9.132489], [0.027533, 7.929701, 3.044163], [0.027533, 7.929701, 6.088326], [0.027533, 7.929701, 9.132489], [1.315767, 1.74187, 1.522082], [1.315767, 1.74187, 4.566245], [1.315767, 1.74187, 7.610408], [1.64552, 10.247417, 1.522082], [1.64552, 10.247417, 4.566245], [1.64552, 10.247417, 7.610408], [1.64552, 10.247417, 10.654571], [4.347233, 1.012528, -0.0], [4.347233, 1.012528, 3.044163], [4.347233, 1.012528, 6.088326], [4.347233, 1.012528, 9.132489], [-1.385946, 10.976759, 3.044163], [-1.385946, 10.976759, 6.088326], [-1.385946, 10.976759, 9.132489], [0.02805, 4.82409, 1.522082], [0.02805, 4.82409, 4.566245], [0.02805, 4.82409, 7.610408], [2.933237, 7.165197, 1.522082], [2.933237, 7.165197, 4.566245], [2.933237, 7.165197, 7.610408], [2.933237, 7.165197, 10.654571], [0.165378, 1.960972, 12.169672], [0.165378, 1.960972, 15.199874], [0.165378, 1.960972, 18.230075], [2.786374, 2.08169, 12.169672], [2.786374, 2.08169, 15.199874], [2.786374, 2.08169, 18.230075], [2.786374, 2.08169, 0.0], [0.075015, 5.95432, 12.169672], [0.075015, 5.95432, 15.199874], [0.075015, 5.95432, 18.230075], [2.886272, 6.034967, 12.169672], [2.886272, 6.034967, 15.199874], [2.886272, 6.034967, 18.230075], [2.886272, 6.034967, 0.0], [0.174913, 9.907597, 12.169672], [0.174913, 9.907597, 15.199874], [0.174913, 9.907597, 18.230075], [2.795909, 10.028315, 12.169672], [2.795909, 10.028315, 15.199874], [2.795909, 10.028315, 18.230075], [2.795909, 10.028315, 0.0], [4.312629, 0.040323, 10.65457], [4.312629, 0.040323, 13.684773], [4.312629, 0.040323, 16.714974], [4.312629, 0.040323, 19.745176], [1.601269, 3.912953, 13.684773], [1.601269, 3.912953, 16.714974], [1.601269, 3.912953, 19.745176], [4.222266, 4.033672, 10.65457], [4.222266, 4.033672, 13.684773], [4.222266, 4.033672, 16.714974], [4.222266, 4.033672, 19.745176], [-1.260979, 7.955615, 13.684773], [-1.260979, 7.955615, 16.714974], [-1.260979, 7.955615, 19.745176], [1.360018, 8.076334, 10.65457], [1.360018, 8.076334, 13.684773], [1.360018, 8.076334, 16.714974], [1.360018, 8.076334, 19.745176], [-1.351342, 11.948964, 13.684773], [-1.351342, 11.948964, 16.714974], [-1.351342, 11.948964, 19.745176], [3.008225, 4.09152, 12.169672], [3.008225, 4.09152, 15.199874], [3.008225, 4.09152, 18.230075], [-0.046938, 7.897767, 12.169672], [-0.046938, 7.897767, 15.199874], [-0.046938, 7.897767, 18.230075], [-0.046938, 7.897767, 0.0], [1.379418, 1.903123, 10.65457], [1.379418, 1.903123, 13.684773], [1.379418, 1.903123, 16.714974], [1.379418, 1.903123, 19.745176], [1.581868, 10.086164, 13.684773], [1.581868, 10.086164, 16.714974], [1.581868, 10.086164, 19.745176], [4.36685, 1.080114, 12.169672], [4.36685, 1.080114, 15.199874], [4.36685, 1.080114, 18.230075], [-1.405563, 10.909173, 12.169672], [-1.405563, 10.909173, 15.199874], [-1.405563, 10.909173, 18.230075], [-1.405563, 10.909173, 0.0], [0.020794, 4.91453, 10.65457], [0.020794, 4.91453, 13.684773], [0.020794, 4.91453, 16.714974], [0.020794, 4.91453, 19.745176], [2.940493, 7.074757, 13.684773], [2.940493, 7.074757, 16.714974], [2.940493, 7.074757, 19.745176]]}, "structure_after_relaxing_A": {"symbols": ["O", "O", "O", "O", "O", "O", "O", "O", "O", "O", "O", "O", "O", "O", "O", "O", "O", "O", "O", "O", "O", "O", "O", "O", "O", "O", "O", "O", "O", "O", "O", "O", "O", "O", "O", "O", "O", "O", "O", "O", "O", "O", "In", "In", "In", "In", "In", "In", "In", "Al", "Al", "Al", "Al", "Al", "Al", "Al", "Al", "Al", "Al", "Al", "Al", "Al", "Al", "Al", "Al", "Al", "Al", "Al", "Al", "Al", "O", "O", "O", "O", "O", "O", "O", "O", "O", "O", "O", "O", "O", "O", "O", "O", "O", "O", "O", "O", "O", "O", "O", "O", "O", "O", "O", "O", "O", "O", "O", "O", "O", "O", "O", "O", "O", "O", "O", "O", "O", "O", "Ga", "Ga", "Ga", "Ga", "Ga", "Ga", "Ga", "Ga", "Ga", "Ga", "Ga", "Ga", "Ga", "Ga", "Ga", "Ga", "Ga", "Ga", "Ga", "Ga", "Ga", "Ga", "Ga", "Ga", "Ga", "Ga", "Ga", "Ga"], "cell": [[5.814, 0.0, 0.0], [-2.852713, 11.989287, 0.0], [0.0, 0.0, 21.260278]], "positions": [[0.126998, 1.811874, 0.080438], [0.148095, 1.773414, 3.061592], [0.158367, 1.757376, 6.088326], [0.122354, 1.815023, 9.068089], [2.743257, 1.897584, 3.049926], [2.741766, 1.876585, 6.088326], [2.763173, 1.910368, 9.080523], [0.10871, 5.914996, 0.071434], [0.140124, 5.754669, 3.066307], [0.122688, 5.743434, 6.088326], [0.105185, 5.765159, 9.073517], [2.881095, 6.281051, 3.030151], [2.838598, 6.245853, 6.088326], [2.87406, 6.275975, 9.136679], [0.200843, 9.951427, 0.061663], [0.211748, 10.093763, 3.043811], [0.219521, 10.112702, 6.088326], [0.205474, 10.076961, 9.141977], [2.802171, 10.188574, 3.0514], [2.80292, 10.231911, 6.088326], [2.797886, 10.173416, 9.119147], [4.308003, 0.060863, 1.545432], [4.318795, 0.102429, 4.566245], [4.315058, 0.078242, 7.599037], [1.44198, 3.765537, 1.508159], [1.422975, 3.721953, 4.566245], [1.442736, 3.733957, 7.623048], [1.541431, 3.837864, 10.756236], [4.372989, 4.013257, 1.512442], [4.331312, 3.99479, 4.566245], [4.326545, 3.992642, 7.62311], [-1.302028, 7.979705, 1.381623], [-1.370025, 7.994497, 4.566245], [-1.372416, 8.021502, 7.622912], [-1.336571, 7.945373, 10.812631], [1.478993, 8.207818, 1.459121], [1.538312, 8.267334, 4.566245], [1.518568, 8.259497, 7.621988], [-1.361679, 11.926283, 1.590122], [-1.357508, 11.886858, 4.566245], [-1.362173, 11.889183, 7.609522], [-1.35406, 11.893761, 10.592255], [2.999542, 4.069703, -0.037609], [2.949792, 4.092565, 3.025264], [2.933753, 4.059586, 6.088326], [2.96899, 4.105297, 9.180166], [0.008682, 7.908955, 3.005325], [0.027533, 7.929701, 6.088326], [-0.012643, 7.904164, 9.191005], [1.324595, 1.787376, 1.56563], [1.315767, 1.74187, 4.566245], [1.332185, 1.762031, 7.589389], [1.595272, 10.181811, 1.563956], [1.64552, 10.247417, 4.566245], [1.638834, 10.216599, 7.593185], [1.598221, 10.164025, 10.608424], [4.344648, 1.012495, 0.056426], [4.341849, 1.01749, 3.048637], [4.347233, 1.012528, 6.088326], [4.340977, 1.010116, 9.099684], [-1.396372, 10.958754, 3.064437], [-1.385946, 10.976759, 6.088326], [-1.400556, 10.94338, 9.102869], [0.05314, 4.88215, 1.523168], [0.02805, 4.82409, 4.566245], [0.031575, 4.808308, 7.591651], [2.951882, 7.198676, 1.501038], [2.933237, 7.165197, 4.566245], [2.931299, 7.180234, 7.609197], [2.928757, 7.133535, 10.695801], [0.162968, 1.891785, 12.157836], [0.165378, 1.960972, 15.199874], [0.163817, 1.906071, 18.233744], [2.772137, 2.04684, 12.182297], [2.786374, 2.08169, 15.199874], [2.774087, 2.06587, 18.231571], [2.763509, 1.905484, 0.072714], [0.09939, 5.986806, 12.173415], [0.075015, 5.95432, 15.199874], [0.10409, 5.987731, 18.215321], [2.864101, 6.05624, 12.105821], [2.886272, 6.034967, 15.199874], [2.888395, 6.04711, 18.251097], [2.87259, 6.188079, 0.068677], [0.193503, 9.938206, 12.122037], [0.174913, 9.907597, 15.199874], [0.178839, 9.922204, 18.234346], [2.750053, 10.11376, 12.102831], [2.795909, 10.028315, 15.199874], [2.782992, 10.037547, 18.251883], [2.761441, 10.112468, 0.079298], [4.309616, 0.048014, 10.5922], [4.302096, 0.042924, 13.685145], [4.312629, 0.040323, 16.714974], [4.306973, 0.080731, 19.811267], [1.593363, 3.911456, 13.692061], [1.601269, 3.912953, 16.714974], [1.539087, 3.861539, 19.661878], [4.265918, 3.98035, 10.81188], [4.220468, 4.055463, 13.7049], [4.222266, 4.033672, 16.714974], [4.299919, 4.01452, 19.599267], [-1.273009, 7.962306, 13.7097], [-1.260979, 7.955615, 16.714974], [-1.233393, 7.966854, 19.728215], [1.47521, 8.17952, 10.733834], [1.367604, 8.08822, 13.688913], [1.360018, 8.076334, 16.714974], [1.36423, 8.110691, 19.752946], [-1.354782, 11.924963, 13.673158], [-1.351342, 11.948964, 16.714974], [-1.355016, 11.90939, 19.760697], [2.980967, 4.06767, 12.229273], [3.008225, 4.09152, 15.199874], [2.996891, 4.074769, 18.187414], [-0.035031, 7.945084, 12.225019], [-0.046938, 7.897767, 15.199874], [-0.034679, 7.925306, 18.211191], [-0.009837, 7.933295, -0.036772], [1.331499, 1.81683, 10.612027], [1.374102, 1.870924, 13.672369], [1.379418, 1.903123, 16.714974], [1.317707, 1.837173, 19.7834], [1.594652, 10.107558, 13.665873], [1.581868, 10.086164, 16.714974], [1.585943, 10.135605, 19.787142], [4.347656, 1.047072, 12.140141], [4.36685, 1.080114, 15.199874], [4.347453, 1.064968, 18.249919], [-1.410116, 10.905322, 12.138476], [-1.405563, 10.909173, 15.199874], [-1.411598, 10.906907, 18.229577], [-1.403783, 10.918834, 0.052466], [0.01612, 4.89082, 10.699508], [0.02084, 4.927113, 13.68141], [0.020794, 4.91453, 16.714974], [0.036113, 4.964738, 19.73327], [2.939197, 7.055559, 13.663737], [2.940493, 7.074757, 16.714974], [2.952467, 7.125144, 19.748666]]}}, "run_times": ["r²SCAN relaxation of a strained layer in the DFT code, 2 runs (20 atoms): 22 to 27 s each on 16 vCPUs (AMD EPYC, Intel Xeon).", "r²SCAN bands and permittivity of a strained layer in the DFT code, 2 runs (20 atoms): 89 to 193 s each on 16 vCPUs (Intel Xeon).", "r²SCAN, HSE06, dielectric-dependent hybrid and spin–orbit levels of a strained layer in the DFT code, 2 runs (20 atoms): 57 to 165 s each on 16 vCPUs (AMD EPYC, Intel Xeon).", "r²SCAN relaxation of the superlattice (140 atoms): 89 s on 16 vCPUs (AMD EPYC)."]}